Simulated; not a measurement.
{"formula": "Rb2CuMnSe4", "space_group": "Fddd", "property": "refractive index and optical absorption", "method": {"name": "r²SCAN+rVV10 by independent particles, moved to HSE06's gap, without excitons, local fields, phonons or spin–orbit coupling", "program": "dft", "known_error": "We have no test on magnets, and in our tests on 54 other crystals with direct gaps over 1.2 eV, it missed the refractive index measured below the gap by 3% on average."}, "notes": ["In a magnet one shift for all transitions is crude, and those within an ion's own shell, which colour many such crystals, are missing.", "HSE06 can hold up moments and open a false gap in a compound that is really a metal, as many with one d electron or a mixed valence are.", "The onsets share the error of HSE06's gap. In our tests on 44 magnetic insulators of 3d metals, HSE06 missed the measured gap, mostly an edge of absorption, by 0.7 eV on average, and was usually too wide.", "Coordinates of k are in the reciprocal axes of the conventional cell.", "The remaining notes are on the crystal's structure and ground state.", "r²SCAN+rVV10 can choose the wrong magnetic order, or give one to a crystal that really has none."], "caution": "Some of these results are doubtful; see the notes after them.", "values": {"refractive_index_at_long_wavelengths": 3.66, "electronic_permittivity": 13.4, "refractive_index_at_589_nm": 2.4, "refractive_index_at_589_nm_by_polarisation": {"along a": 2.8, "along b": 2.35, "along c": 1.99}, "birefringence_at_long_wavelengths": 1.403, "birefringence_at_589_nm": 0.807, "abbe_number": null, "onset_of_direct_absorption_at_1_per_μm_eV": 0.41, "onset_above_band_gap_eV": 0.1, "onset_of_direct_absorption_at_10_per_μm_eV": 0.67, "direct_absorption_at_589_nm_per_μm": 5.9, "efficiency_of_an_ideal_solar_cell_0.5_μm_thick_by_direct_absorption_percent": 5.3}, "structure": {"origin_choice": 2, "cell": {"a": 5.772, "b": 13.309, "c": 23.503}, "sites": [["Rb", "16g", 0.125, 0.125, 0.4436], ["Cu", "8a", 0.125, 0.125, 0.125], ["Mn", "8b", 0.125, 0.125, 0.625], ["Se", "32h", 0.1099, 0.2784, 0.9308]], "relaxed_in": "r²SCAN+rVV10", "starting_structure": "a calculated one from the Alexandria database"}, "ground_state": {"method": "r²SCAN+rVV10", "program": "dft", "energy_above_hull_meV_per_atom": 59, "magnetic_order": "ferromagnetic", "kind_of_order_is_decided_in_this_method": false}, "notes_on_the_results": {"notes": ["Every transition is moved up by 0.12 eV, which makes the least direct gap 0.40 eV, as in HSE06. The band gap in HSE06 is 0.31 eV, and without phonons nothing is absorbed between the two.", "The transition across r²SCAN+rVV10's least direct gap, at the zone-boundary point k = (0.5, 0.5, 0.5), is weak: its Kane energy 2|p|²/m is 0.04 eV, as a mean over polarisations (0.04 along a, 0.06 along b and 0.02 along c). No transition at that point up to 3.0 eV higher has a mean Kane energy of 1 eV.", "The polarisations' onsets lie close together: their spread, from where one reaches 1 per μm to where all do, is 0.04 eV.", "Up to 7 eV, the mean ε₂, smoothed by 0.1 eV, has peaks of 12 at 0.8 eV, 4.7 at 2.6 eV and 4.6 at 3.5 eV.", "Light of 589 nm lies above the direct gap, so the index there is the real part of a complex one, which we haven't tested and which can change fast with the wavelength. The mean index rises by 0.5591 from 656 to 486 nm, for an Abbe number of 2.5, which doesn't count, since the crystal absorbs at or near those wavelengths.", "Sunlight (AM1.5G) offers 68.8 mA/cm² above the band gap of 0.31 eV, of which a film 500 nm thick on a mirror, with no reflection at its front, absorbs 66.9 by direct transitions. With only the radiative loss of a perfect absorber with that gap, a film's efficiency would be 5.3%.", "The remaining notes are on the crystal's structure and ground state.", "The magnetic order is undecided, since the lowest states are too close to rank with confidence.", "The gap depends on the order: in r²SCAN+rVV10 and on the same k-points, another state, with opposed spins and no net moment, has a gap that is 0.11 eV wider.", "Calculated moments can open a gap as narrow as this crystal's in one that is really a metal, as r²SCAN's do in TaSe₂, though a real gap may also be wider."]}, "run_times": {"this_property": ["HSE06 single point with band energies, 3 runs (16 atoms, 24 k-points, spin-polarised): from 93 s (bands at 3 k-points) to 2.2 min (bands at 8 k-points) on 16 vCPUs (Intel Xeon), summing to 5.8 min.", "HSE06 single point with band energies (16 atoms, 24 k-points, bands at 3 k-points, spin-polarised): 60 s on 32 vCPUs (Intel Xeon).", "PBEsol+U single point, 4 runs (16 atoms, 9 k-points, spin-polarised): 8 to 20 s each on 4 vCPUs (Intel Xeon), summing to 65 s.", "PBEsol+U search for the lowest filling of the orbitals (16 atoms, 9 k-points, spin-polarised, light settings): 2.6 min on 4 vCPUs (Intel Xeon).", "r²SCAN+rVV10 single point with independent-particle optics (16 atoms, 120 k-points, 209 bands, k·p interpolation between the k-points, spin-polarised): 1.7 min on 16 vCPUs (Intel Xeon).", "r²SCAN+rVV10 single point with independent-particle optics (16 atoms, 120 k-points, 1 k-point for the optics, 31 empty bands, spin-polarised): 79 s on 16 vCPUs (Intel Xeon).", "Together these used 3.1 vCPU-hours."]}}